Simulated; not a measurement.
{"material": "IrGa on β-Ga₂O₃(001)", "family": "contacts to zinc oxide and gallium oxide", "design": {"semiconductor": "beta-Ga2O3", "face": "(001)", "contact": "IrGa"}, "name": "IrGa on β-Ga₂O₃(001)", "semiconductor": "beta-Ga2O3", "semiconductor_face": "(001)", "contact": "IrGa", "contact_structure": "relaxed from COD 1523837", "contact_space_group": "Pm-3m", "spin": "none, so any magnetic order is left out", "terminating_element": null, "segregated_element": null, "method": "Periodic cells of alternating semiconductor and contact, each with two interfaces and its own orientation of the contact, which takes the strain. The learned potential PET-MAD chose each cell's endings and arrangement. The DFT code then relaxed all but the semiconductor's middle in r²SCAN (PAW, 480 eV). A barrier joins r²SCAN's Fermi level to the bulk's HSE06 band edges through the electrostatic potential in that middle. It and the interface energy are means of the cell's two interfaces. The interface energy is against the bulk semiconductor and the strained contact, whose strain energy is the learned potential's, at the chemical potentials given, which are in the middle of any range that is left free, and against the pure element for any added atoms. That with no reservoir has each cell at the potentials that favour it least, of those that the two crystals allow. A relaxation has settled once its forces are under 0.12 eV/Å and the next step promises under 0.03 eV, or once they are under 0.35 eV/Å and two steps have gained under 0.03 eV.", "check_against_measurements": {"summary": "This method failed its comparison with measurements on such contacts. Against published electron barriers of 28 contacts on ZnO and β-Ga₂O₃, it was 0.57 eV off (root mean square), and 0.28 eV too low on average. The difference between two contacts was 0.75 eV off, which is worse than the 0.25 eV of predicting none, as it makes barriers vary with the metal far more than measured ones do. Compounds and interface energies are unchecked. That comparison came before the search was made to favour stoichiometric faces, and a rerun of most of its cases was still worse than predicting none. The calculated gaps of ZnO and β-Ga₂O₃ are only 2.50 and 4.19 eV, against a measured 3.35 (as quoted in Allen's thesis, University of Canterbury, 2008) and 4.88 (as quoted by Mock et al., Physical Review B 96, 245205, 2017), so hole barriers are probably too low. So these values are this method's, and aren't known to be a real contact's.", "properties": {}}, "notes": ["every interface is clean and at 0 K; the search lets the outer 3 to 4 Å of each crystal mix, which for a reactive metal can take up most or all of the contact, as that may be only 11 Å thick", "the search is short and can miss the lowest arrangement, and the barriers have no image lowering or band bending", "the k-mesh is shifted to leave out the zone's centre, so states at a band's very edge aren't sampled; a negative barrier means that the Fermi level lies in the band, and its size is rough", "in choosing the cells, any more or less O than a stoichiometric face has was priced at whichever end of the semiconductor's range of chemical potentials favours it least"], "caution": "Some of these results are doubtful; see the notes after them.", "electron_barrier_eV": 1.43, "hole_barrier_eV": 2.76, "hse06_band_gap_eV": 4.19, "interface_energy_J_per_m2": 0.84, "interface_energy_with_no_reservoir_J_per_m2": 1.24, "values_are": "means over the cells", "cells_without_a_result": 0, "barrier_standard_error_eV": 0.19, "barrier_standard_error_is": "from the 0.27 eV by which such a contact's cells usually scatter", "chemical_potentials_against_the_elements_eV": {"Ga": -0.43, "O": -3.19, "Ir": -0.43}, "cells": [{"contact_face": "(100)", "contact_strains_percent": [1.2, 0.4], "area_angstrom2": 74.5, "formula": "Ga104Ir32O96", "electron_barrier_eV": 1.61, "hole_barrier_eV": 2.58, "interface_energy_J_per_m2": 0.73, "k_mesh": [4, 2, 1], "largest_force_eV_per_angstrom": 0.104, "relaxation_settled": true, "thickest_mixed_layer_angstrom": 0.0, "contact_atoms": 72, "contact_atoms_over_3.6_angstrom_from_the_semiconductors": 56, "structure_from_the_learned_potential": {"lattice_angstrom": [[-6.077, 0.0, 0.0], [0.0, -12.256, 0.0], [-3.026, -0.705, 37.324]], "species": ["Ga", "Ga", "Ga", "Ga", "Ga", "Ga", "Ga", "Ga", "Ir", "Ir", "Ir", "Ir", "Ir", "Ir", "Ir", "Ir", "Ga", "Ga", "Ga", "Ga", "Ga", "Ga", "Ga", "Ga", "O", "O", "O", "O", "Ga", "Ga", "Ga", "Ga", "O", "O", "O", "O", "Ga", "Ga", "Ga", "Ga", "O", "O", "O", "O", "O", "O", "O", "O", "Ga", "Ga", "Ga", "Ga", "O", "O", "O", "O", "Ga", "Ga", "Ga", "Ga", "O", "O", "O", "O", "O", "O", "O", "O", "Ga", "Ga", "Ga", "Ga", "O", "O", "O", "O", "Ga", "Ga", "Ga", "Ga", "O", "O", "O", "O", "O", "O", "O", "O", "Ga", "Ga", "Ga", "Ga", "O", "O", "O", "O", "Ga", "Ga", "Ga", "Ga", "O", "O", "O", "O", "O", "O", "O", "O", "Ga", "Ga", "Ga", "Ga", "O", "O", "O", "O", "Ga", "Ga", "Ga", "Ga", "O", "O", "O", "O", "O", "O", "O", "O", "Ga", "Ga", "Ga", "Ga", "O", "O", "O", "O", "Ga", "Ga", "Ga", "Ga", "O", "O", "O", "O", "O", "O", "O", "O", "Ga", "Ga", "Ga", "Ga", "O", "O", "O", "O", "Ga", "Ga", "Ga", "Ga", "O", "O", "O", "O", "O", "O", "O", "O", "Ga", "Ga", "Ga", "Ga", "O", "O", "O", "O", "Ga", "Ga", "Ga", "Ga", "O", "O", "O", "O", "Ga", "Ga", "Ga", "Ga", "Ga", "Ga", "Ga", "Ga", "Ir", "Ir", "Ir", "Ir", "Ir", "Ir", "Ir", "Ir", "Ga", "Ga", "Ga", "Ga", "Ga", "Ga", "Ga", "Ga", "Ir", "Ir", "Ir", "Ir", "Ir", "Ir", "Ir", "Ir", "Ga", "Ga", "Ga", "Ga", "Ga", "Ga", "Ga", "Ga", "Ir", "Ir", "Ir", "Ir", "Ir", "Ir", "Ir", "Ir"], "cartesian_positions_angstrom": [[-3.776, -5.621, -15.645], [-0.738, -5.621, -15.645], [-3.83, -11.75, -15.646], [-0.792, -11.75, -15.646], [-0.73, -2.582, -15.586], [-3.768, -2.582, -15.586], [-3.839, -8.711, -15.587], [-0.801, -8.711, -15.587], [-2.315, -7.158, -14.129], [-5.353, -7.158, -14.129], [-5.296, -1.029, -14.128], [-2.258, -1.029, -14.128], [-5.155, -4.146, -14.029], [-2.117, -4.146, -14.029], [-2.454, -10.275, -14.029], [-5.492, -10.275, -14.029], [-0.877, -8.612, -12.542], [-3.693, -2.484, -12.541], [-3.915, -8.612, -12.542], [-0.655, -2.484, -12.541], [-0.955, -11.755, -12.535], [-0.577, -5.628, -12.536], [-3.616, -5.628, -12.536], [-3.993, -11.755, -12.535], [-0.254, -5.92, -10.738], [-3.293, -5.92, -10.737], [-1.271, -12.05, -10.736], [-4.309, -12.05, -10.736], [-1.318, -8.884, -10.146], [-3.24, -2.756, -10.147], [-4.357, -8.884, -10.146], [-0.202, -2.756, -10.148], [-5.87, -9.895, -9.769], [-4.766, -3.767, -9.768], [-1.728, -3.767, -9.769], [-2.832, -9.895, -9.769], [-4.746, -5.659, -9.506], [-1.707, -5.66, -9.506], [-5.894, -11.788, -9.506], [-2.855, -11.787, -9.506], [-3.007, -1.41, -8.849], [-1.555, -7.538, -8.849], [-4.592, -7.538, -8.849], [-6.043, -1.411, -8.849], [-3.098, -5.516, -8.098], [-1.461, -11.643, -8.098], [-0.06, -5.516, -8.098], [-4.499, -11.644, -8.099], [-0.038, -7.396, -7.408], [-3.076, -7.396, -7.408], [-1.485, -1.268, -7.409], [-4.523, -1.268, -7.408], [-3.067, -9.302, -7.087], [-4.53, -3.174, -7.088], [-1.492, -3.174, -7.087], [-0.029, -9.302, -7.087], [-3.012, -4.172, -6.798], [-6.05, -4.172, -6.798], [-1.548, -10.3, -6.798], [-4.586, -10.3, -6.798], [-4.588, -7.036, -6.261], [-3.009, -0.908, -6.261], [-1.55, -7.036, -6.261], [0.028, -0.908, -6.261], [-4.562, -10.776, -5.03], [-3.034, -4.649, -5.03], [-1.524, -10.777, -5.03], [0.005, -4.648, -5.03], [-4.557, -7.505, -4.484], [-3.038, -1.377, -4.484], [-1.519, -7.505, -4.484], [0.0, -1.377, -4.484], [-4.557, -2.371, -4.196], [-3.038, -8.498, -4.196], [-1.519, -2.371, -4.196], [0.0, -8.498, -4.196], [-4.557, -4.28, -3.866], [-3.038, -10.408, -3.866], [-1.519, -4.28, -3.866], [0.0, -10.408, -3.866], [-4.557, -6.171, -3.178], [-3.038, -0.043, -3.178], [-1.519, -6.171, -3.178], [0.0, -0.043, -3.178], [-4.557, -10.242, -2.462], [-3.038, -4.115, -2.462], [-1.519, -10.242, -2.462], [0.0, -4.115, -2.462], [-4.557, -12.133, -1.775], [-3.038, -6.005, -1.775], [-1.519, -12.133, -1.775], [0.0, -6.005, -1.775], [-4.557, -1.787, -1.445], [-3.038, -7.915, -1.445], [-1.519, -1.787, -1.445], [0.0, -7.915, -1.445], [-4.557, -8.908, -1.156], [-3.038, -2.78, -1.156], [-1.519, -8.908, -1.156], [0.0, -2.78, -1.156], [-4.557, -5.652, -0.616], [-3.038, -11.78, -0.616], [-1.519, -5.652, -0.616], [0.0, -11.78, -0.616], [-4.557, -9.376, 0.616], [-3.038, -3.248, 0.616], [-1.519, -9.376, 0.616], [0.0, -3.248, 0.616], [-4.557, -6.119, 1.156], [-3.038, -12.247, 1.156], [-1.519, -6.119, 1.156], [0.0, -12.247, 1.156], [-4.557, -0.985, 1.445], [-3.038, -7.113, 1.445], [-1.519, -0.985, 1.445], [0.0, -7.113, 1.445], [-4.557, -2.894, 1.775], [-3.038, -9.022, 1.775], [-1.519, -2.894, 1.775], [0.0, -9.022, 1.775], [-4.557, -4.785, 2.462], [-3.038, -10.913, 2.462], [-1.519, -4.785, 2.462], [0.0, -10.913, 2.462], [-4.557, -8.857, 3.178], [-3.038, -2.729, 3.178], [-1.519, -8.857, 3.178], [0.0, -2.729, 3.178], [-4.557, -10.747, 3.866], [-3.038, -4.619, 3.866], [-1.519, -10.747, 3.866], [0.0, -4.619, 3.866], [-4.557, -0.401, 4.196], [-3.038, -6.529, 4.196], [-1.519, -0.401, 4.196], [0.0, -6.529, 4.196], [-4.557, -7.522, 4.484], [-3.038, -1.394, 4.484], [-1.519, -7.522, 4.484], [0.0, -1.394, 4.484], [-4.562, -4.25, 5.03], [-3.033, -10.378, 5.031], [-1.524, -4.25, 5.03], [0.005, -10.378, 5.03], [-4.587, -7.989, 6.262], [-3.007, -1.862, 6.261], [-1.549, -7.99, 6.261], [0.03, -1.862, 6.261], [-6.047, -10.855, 6.798], [-3.009, -10.855, 6.799], [-1.545, -4.728, 6.798], [-4.583, -4.728, 6.798], [-4.527, -11.854, 7.086], [-1.489, -11.854, 7.086], [-3.065, -5.726, 7.086], [-0.026, -5.726, 7.085], [-1.483, -1.505, 7.408], [-4.521, -1.504, 7.407], [-3.074, -7.632, 7.408], [-0.036, -7.632, 7.408], [-0.059, -9.511, 8.098], [-3.096, -9.51, 8.098], [-1.461, -3.384, 8.098], [-4.499, -3.383, 8.098], [-6.044, -1.36, 8.848], [-3.007, -1.361, 8.848], [-1.552, -7.49, 8.85], [-4.589, -7.49, 8.851], [-4.743, -9.369, 9.507], [-2.852, -3.24, 9.506], [-1.705, -9.369, 9.507], [-5.891, -3.24, 9.506], [-4.766, -11.262, 9.764], [-1.727, -11.261, 9.765], [-5.866, -5.132, 9.766], [-2.828, -5.132, 9.766], [-3.241, -0.014, 10.142], [-0.202, -0.014, 10.142], [-1.314, -6.141, 10.143], [-4.353, -6.141, 10.143], [-0.25, -9.108, 10.737], [-3.289, -9.108, 10.736], [-4.305, -2.979, 10.737], [-1.267, -2.98, 10.737], [-0.939, -3.261, 12.535], [-3.977, -3.261, 12.535], [-0.568, -9.391, 12.535], [-3.607, -9.391, 12.535], [-0.865, -6.404, 12.537], [-3.904, -6.404, 12.537], [-3.673, -0.275, 12.538], [-0.635, -0.275, 12.538], [-5.483, -4.744, 14.028], [-2.445, -4.744, 14.028], [-5.145, -10.872, 14.029], [-2.106, -10.872, 14.029], [-5.339, -7.858, 14.127], [-2.301, -7.858, 14.127], [-5.289, -1.732, 14.128], [-2.25, -1.732, 14.128], [-0.791, -6.306, 15.586], [-3.829, -6.306, 15.586], [-0.719, -0.18, 15.586], [-3.757, -0.18, 15.586], [-0.783, -3.268, 15.642], [-3.821, -3.268, 15.642], [-0.725, -9.396, 15.642], [-3.764, -9.396, 15.642], [-2.284, -4.81, 17.154], [-2.281, -1.721, 17.168], [-2.261, -10.938, 17.153], [-2.266, -7.849, 17.166], [-5.323, -4.81, 17.154], [-5.32, -1.721, 17.168], [-5.3, -10.938, 17.153], [-5.304, -7.849, 17.166], [-3.79, -6.332, 18.67], [-3.794, -3.26, 18.65], [-3.794, -0.203, 18.67], [-3.79, -9.388, 18.65], [-0.752, -6.332, 18.67], [-0.756, -3.26, 18.65], [-0.756, -0.203, 18.67], [-0.752, -9.388, 18.65], [-2.263, -4.779, 20.167], [-2.282, -1.741, 20.153], [-2.283, -10.907, 20.167], [-2.264, -7.868, 20.152], [-5.301, -4.779, 20.167], [-5.32, -1.741, 20.153], [-5.322, -10.907, 20.167], [-5.303, -7.868, 20.152]]}, "structure_relaxed_in_r2scan": {"lattice_angstrom": [[-6.077, 0.0, 0.0], [0.0, -12.256, 0.0], [-3.029, -0.707, 37.199]], "species": ["Ga", "Ga", "Ga", "Ga", "Ga", "Ga", "Ga", "Ga", "Ir", "Ir", "Ir", "Ir", "Ir", "Ir", "Ir", "Ir", "Ga", "Ga", "Ga", "Ga", "Ga", "Ga", "Ga", "Ga", "O", "O", "O", "O", "Ga", "Ga", "Ga", "Ga", "O", "O", "O", "O", "Ga", "Ga", "Ga", "Ga", "O", "O", "O", "O", "O", "O", "O", "O", "Ga", "Ga", "Ga", "Ga", "O", "O", "O", "O", "Ga", "Ga", "Ga", "Ga", "O", "O", "O", "O", "O", "O", "O", "O", "Ga", "Ga", "Ga", "Ga", "O", "O", "O", "O", "Ga", "Ga", "Ga", "Ga", "O", "O", "O", "O", "O", "O", "O", "O", "Ga", "Ga", "Ga", "Ga", "O", "O", "O", "O", "Ga", "Ga", "Ga", "Ga", "O", "O", "O", "O", "O", "O", "O", "O", "Ga", "Ga", "Ga", "Ga", "O", "O", "O", "O", "Ga", "Ga", "Ga", "Ga", "O", "O", "O", "O", "O", "O", "O", "O", "Ga", "Ga", "Ga", "Ga", "O", "O", "O", "O", "Ga", "Ga", "Ga", "Ga", "O", "O", "O", "O", "O", "O", "O", "O", "Ga", "Ga", "Ga", "Ga", "O", "O", "O", "O", "Ga", "Ga", "Ga", "Ga", "O", "O", "O", "O", "O", "O", "O", "O", "Ga", "Ga", "Ga", "Ga", "O", "O", "O", "O", "Ga", "Ga", "Ga", "Ga", "O", "O", "O", "O", "Ga", "Ga", "Ga", "Ga", "Ga", "Ga", "Ga", "Ga", "Ir", "Ir", "Ir", "Ir", "Ir", "Ir", "Ir", "Ir", "Ga", "Ga", "Ga", "Ga", "Ga", "Ga", "Ga", "Ga", "Ir", "Ir", "Ir", "Ir", "Ir", "Ir", "Ir", "Ir", "Ga", "Ga", "Ga", "Ga", "Ga", "Ga", "Ga", "Ga", "Ir", "Ir", "Ir", "Ir", "Ir", "Ir", "Ir", "Ir"], "cartesian_positions_angstrom": [[-3.772, -5.624, -15.576], [-0.734, -5.624, -15.576], [-3.833, -11.752, -15.576], [-0.794, -11.752, -15.576], [-0.737, -2.573, -15.536], [-3.776, -2.573, -15.536], [-3.83, -8.7, -15.536], [-0.791, -8.7, -15.536], [-2.286, -7.151, -14.094], [-5.324, -7.151, -14.094], [-5.319, -1.024, -14.094], [-2.28, -1.024, -14.094], [-5.181, -4.135, -14.021], [-2.143, -4.135, -14.021], [-2.424, -10.263, -14.021], [-5.462, -10.263, -14.021], [-0.874, -8.628, -12.531], [-3.692, -2.5, -12.531], [-3.913, -8.628, -12.531], [-0.654, -2.5, -12.531], [-0.934, -11.758, -12.54], [-0.595, -5.63, -12.54], [-3.633, -5.63, -12.54], [-3.972, -11.758, -12.54], [-0.273, -5.902, -10.745], [-3.312, -5.902, -10.745], [-1.252, -12.03, -10.744], [-4.29, -12.03, -10.745], [-1.3, -8.894, -10.15], [-3.262, -2.766, -10.15], [-4.338, -8.894, -10.15], [-0.223, -2.766, -10.15], [-5.853, -9.896, -9.746], [-4.785, -3.769, -9.746], [-1.747, -3.768, -9.746], [-2.815, -9.897, -9.746], [-4.757, -5.656, -9.504], [-1.719, -5.656, -9.504], [-5.882, -11.784, -9.504], [-2.843, -11.784, -9.504], [-3.001, -1.41, -8.846], [-1.559, -7.537, -8.846], [-4.598, -7.538, -8.846], [-6.04, -1.409, -8.846], [-3.105, -5.514, -8.092], [-1.455, -11.642, -8.093], [-0.067, -5.514, -8.092], [-4.494, -11.642, -8.093], [-0.043, -7.391, -7.416], [-3.081, -7.391, -7.417], [-1.478, -1.263, -7.416], [-4.516, -1.263, -7.417], [-3.071, -9.295, -7.071], [-4.526, -3.167, -7.071], [-1.488, -3.167, -7.071], [-0.033, -9.295, -7.071], [-3.008, -4.165, -6.802], [-6.046, -4.165, -6.802], [-1.551, -10.293, -6.802], [-4.589, -10.293, -6.802], [-4.593, -7.041, -6.257], [-3.004, -0.914, -6.257], [-1.555, -7.041, -6.257], [0.034, -0.913, -6.257], [-4.563, -10.763, -5.025], [-3.033, -4.635, -5.025], [-1.525, -10.763, -5.025], [0.005, -4.635, -5.025], [-4.557, -7.505, -4.484], [-3.038, -1.377, -4.484], [-1.519, -7.505, -4.484], [0.0, -1.377, -4.484], [-4.557, -2.371, -4.196], [-3.038, -8.498, -4.196], [-1.519, -2.371, -4.196], [0.0, -8.498, -4.196], [-4.557, -4.28, -3.866], [-3.038, -10.408, -3.866], [-1.519, -4.28, -3.866], [0.0, -10.408, -3.866], [-4.557, -6.171, -3.178], [-3.038, -0.043, -3.178], [-1.519, -6.171, -3.178], [0.0, -0.043, -3.178], [-4.557, -10.242, -2.462], [-3.038, -4.115, -2.462], [-1.519, -10.242, -2.462], [0.0, -4.115, -2.462], [-4.557, -12.133, -1.775], [-3.038, -6.005, -1.775], [-1.519, -12.133, -1.775], [0.0, -6.005, -1.775], [-4.557, -1.787, -1.445], [-3.038, -7.915, -1.445], [-1.519, -1.787, -1.445], [0.0, -7.915, -1.445], [-4.557, -8.908, -1.156], [-3.038, -2.78, -1.156], [-1.519, -8.908, -1.156], [0.0, -2.78, -1.156], [-4.557, -5.652, -0.616], [-3.038, -11.78, -0.616], [-1.519, -5.652, -0.616], [0.0, -11.78, -0.616], [-4.557, -9.376, 0.616], [-3.038, -3.248, 0.616], [-1.519, -9.376, 0.616], [0.0, -3.248, 0.616], [-4.557, -6.119, 1.156], [-3.038, -12.247, 1.156], [-1.519, -6.119, 1.156], [0.0, -12.247, 1.156], [-4.557, -0.985, 1.445], [-3.038, -7.113, 1.445], [-1.519, -0.985, 1.445], [0.0, -7.113, 1.445], [-4.557, -2.894, 1.775], [-3.038, -9.022, 1.775], [-1.519, -2.894, 1.775], [0.0, -9.022, 1.775], [-4.557, -4.785, 2.462], [-3.038, -10.913, 2.462], [-1.519, -4.785, 2.462], [0.0, -10.913, 2.462], [-4.557, -8.857, 3.178], [-3.038, -2.729, 3.178], [-1.519, -8.857, 3.178], [0.0, -2.729, 3.178], [-4.557, -10.747, 3.866], [-3.038, -4.619, 3.866], [-1.519, -10.747, 3.866], [0.0, -4.619, 3.866], [-4.557, -0.401, 4.196], [-3.038, -6.529, 4.196], [-1.519, -0.401, 4.196], [0.0, -6.529, 4.196], [-4.557, -7.522, 4.484], [-3.038, -1.394, 4.484], [-1.519, -7.522, 4.484], [0.0, -1.394, 4.484], [-4.563, -4.265, 5.027], [-3.033, -10.393, 5.027], [-1.524, -4.265, 5.027], [0.006, -10.393, 5.027], [-4.592, -7.984, 6.258], [-3.003, -1.856, 6.258], [-1.553, -7.984, 6.258], [0.035, -1.856, 6.258], [-6.044, -10.859, 6.806], [-3.006, -10.859, 6.806], [-1.55, -4.731, 6.806], [-4.588, -4.731, 6.806], [-4.524, -11.857, 7.076], [-1.486, -11.858, 7.076], [-3.07, -5.73, 7.076], [-0.031, -5.73, 7.076], [-1.476, -1.507, 7.42], [-4.515, -1.507, 7.419], [-3.08, -7.635, 7.42], [-0.041, -7.635, 7.42], [-0.063, -9.51, 8.098], [-3.101, -9.51, 8.098], [-1.454, -3.383, 8.098], [-4.492, -3.382, 8.098], [-6.036, -1.359, 8.851], [-2.999, -1.36, 8.851], [-1.556, -7.488, 8.852], [-4.594, -7.488, 8.852], [-4.753, -9.369, 9.512], [-2.839, -3.241, 9.512], [-1.715, -9.369, 9.512], [-5.878, -3.241, 9.512], [-4.78, -11.257, 9.752], [-1.742, -11.257, 9.752], [-5.849, -5.128, 9.753], [-2.811, -5.128, 9.753], [-3.257, -0.004, 10.158], [-0.219, -0.004, 10.158], [-1.296, -6.131, 10.158], [-4.334, -6.131, 10.158], [-0.269, -9.122, 10.754], [-3.307, -9.122, 10.754], [-4.284, -2.994, 10.754], [-1.246, -2.995, 10.754], [-0.929, -3.261, 12.552], [-3.967, -3.26, 12.552], [-0.584, -9.389, 12.552], [-3.622, -9.389, 12.552], [-0.869, -6.389, 12.544], [-3.907, -6.389, 12.544], [-3.68, -0.261, 12.544], [-0.642, -0.261, 12.544], [-5.455, -4.755, 14.037], [-2.417, -4.755, 14.037], [-5.171, -10.883, 14.037], [-2.133, -10.883, 14.037], [-5.317, -7.868, 14.11], [-2.279, -7.868, 14.11], [-5.309, -1.739, 14.111], [-2.271, -1.739, 14.111], [-0.783, -6.316, 15.555], [-3.821, -6.316, 15.555], [-0.728, -0.187, 15.556], [-3.766, -0.187, 15.556], [-0.785, -3.264, 15.596], [-3.824, -3.264, 15.596], [-0.725, -9.393, 15.596], [-3.763, -9.393, 15.596], [-2.276, -4.805, 17.114], [-2.286, -1.732, 17.13], [-2.271, -10.932, 17.114], [-2.261, -7.861, 17.13], [-5.314, -4.805, 17.114], [-5.324, -1.732, 17.13], [-5.31, -10.932, 17.114], [-5.3, -7.861, 17.13], [-3.788, -6.331, 18.61], [-3.798, -3.262, 18.614], [-3.798, -0.203, 18.61], [-3.787, -9.39, 18.614], [-0.749, -6.331, 18.61], [-0.76, -3.262, 18.614], [-0.76, -0.203, 18.61], [-0.749, -9.39, 18.614], [-2.272, -4.788, 20.109], [-2.286, -1.731, 20.095], [-2.276, -10.916, 20.11], [-2.261, -7.859, 20.094], [-5.31, -4.788, 20.109], [-5.324, -1.731, 20.095], [-5.314, -10.916, 20.11], [-5.299, -7.859, 20.094]]}}, {"contact_face": "(100)", "contact_strains_percent": [4.5, -2.7], "area_angstrom2": 74.5, "formula": "Ga104Ir31O96", "electron_barrier_eV": 1.25, "hole_barrier_eV": 2.94, "interface_energy_J_per_m2": 0.96, "rough_electron_barriers_at_the_semiconductors_upper_and_lower_faces_from_the_field_in_its_middle_eV": [1.03, 1.48], "k_mesh": [4, 2, 1], "largest_force_eV_per_angstrom": 0.067, "relaxation_settled": true, "thickest_mixed_layer_angstrom": 0.0, "contact_atoms": 71, "contact_atoms_over_3.6_angstrom_from_the_semiconductors": 52, "structure_from_the_learned_potential": {"lattice_angstrom": [[-1.519, 6.128, 0.0], [-12.153, 0.0, 0.0], [4.153, 2.809, 37.091]], "species": ["Ga", "Ga", "Ga", "Ga", "Ga", "Ga", "Ga", "Ga", "Ir", "Ir", "Ir", "Ir", "Ir", "Ir", "Ir", "Ir", "Ga", "Ga", "Ga", "Ga", "Ga", "Ga", "Ga", "Ga", "O", "O", "O", "O", "Ga", "Ga", "Ga", "Ga", "O", "O", "O", "O", "Ga", "Ga", "Ga", "Ga", "O", "O", "O", "O", "O", "O", "O", "O", "Ga", "Ga", "Ga", "Ga", "O", "O", "O", "O", "Ga", "Ga", "Ga", "Ga", "O", "O", "O", "O", "O", "O", "O", "O", "Ga", "Ga", "Ga", "Ga", "O", "O", "O", "O", "Ga", "Ga", "Ga", "Ga", "O", "O", "O", "O", "O", "O", "O", "O", "Ga", "Ga", "Ga", "Ga", "O", "O", "O", "O", "Ga", "Ga", "Ga", "Ga", "O", "O", "O", "O", "O", "O", "O", "O", "Ga", "Ga", "Ga", "Ga", "O", "O", "O", "O", "Ga", "Ga", "Ga", "Ga", "O", "O", "O", "O", "O", "O", "O", "O", "Ga", "Ga", "Ga", "Ga", "O", "O", "O", "O", "Ga", "Ga", "Ga", "Ga", "O", "O", "O", "O", "O", "O", "O", "O", "Ga", "Ga", "Ga", "Ga", "O", "O", "O", "O", "Ga", "Ga", "Ga", "Ga", "O", "O", "O", "O", "O", "O", "O", "O", "Ga", "Ga", "Ga", "Ga", "O", "O", "O", "Ga", "Ga", "O", "Ga", "Ga", "O", "O", "O", "O", "Ga", "Ga", "Ga", "Ga", "Ga", "Ga", "Ga", "Ga", "Ir", "Ir", "Ir", "Ir", "Ir", "Ir", "Ir", "Ga", "Ga", "Ga", "Ga", "Ga", "Ga", "Ga", "Ga", "Ir", "Ir", "Ir", "Ir", "Ir", "Ir", "Ir", "Ir", "Ga", "Ga", "Ga", "Ga", "Ga", "Ga", "Ga", "Ga", "Ir", "Ir", "Ir", "Ir", "Ir", "Ir", "Ir", "Ir"], "cartesian_positions_angstrom": [[-1.13, 0.148, -15.621], [-10.414, 0.855, -15.588], [-7.588, 1.643, -15.574], [-5.539, 5.502, -15.583], [-4.744, 2.44, -15.574], [-8.347, 4.671, -15.548], [-1.907, 3.196, -15.56], [-11.189, 3.861, -15.53], [-12.995, 5.088, -14.102], [-6.52, 3.583, -14.077], [-3.72, 4.494, -14.098], [-10.128, 5.685, -14.071], [-5.827, 0.536, -14.053], [-2.967, 1.357, -14.025], [-12.223, 1.954, -14.025], [-9.306, 2.547, -13.899], [-1.868, 3.308, -12.549], [-4.7, 2.616, -12.546], [-1.228, 0.172, -12.533], [-11.16, 3.93, -12.511], [-10.503, 0.73, -12.506], [-5.638, 5.696, -12.49], [-8.304, 4.53, -12.444], [-7.606, 1.243, -12.43], [-7.581, 0.34, -10.769], [-10.596, 0.234, -10.722], [-4.468, 0.018, -10.71], [-1.446, 0.086, -10.702], [-7.683, 3.491, -10.193], [-10.724, 3.412, -10.155], [-4.561, 3.28, -10.135], [-1.565, 3.305, -10.126], [-9.17, 2.418, -9.87], [-6.18, 2.405, -9.835], [-12.182, 2.335, -9.741], [-3.059, 2.284, -9.672], [-6.074, 0.494, -9.51], [-2.995, 0.391, -9.502], [-9.109, 0.525, -9.49], [-12.122, 0.442, -9.489], [-10.63, 4.748, -8.842], [-4.534, 4.649, -8.844], [-1.493, 4.682, -8.84], [-7.622, 4.755, -8.821], [-4.576, 0.613, -8.126], [-7.612, 0.647, -8.115], [-10.629, 0.621, -8.102], [-1.512, 0.577, -8.097], [-9.126, 4.876, -7.411], [-12.151, 4.851, -7.41], [-6.085, 4.856, -7.41], [-3.029, 4.83, -7.4], [-9.121, 2.96, -7.11], [-6.07, 2.95, -7.108], [-12.155, 2.946, -7.071], [-3.029, 2.937, -7.049], [-1.512, 1.927, -6.796], [-4.555, 1.944, -6.799], [-7.599, 1.976, -6.798], [-10.633, 1.959, -6.792], [-1.515, 5.223, -6.261], [-10.637, 5.226, -6.26], [-7.601, 5.222, -6.261], [-4.563, 5.218, -6.269], [-10.631, 1.479, -5.027], [-7.596, 1.488, -5.034], [-4.561, 1.474, -5.03], [-1.517, 1.466, -5.023], [-1.519, 4.751, -4.484], [-10.634, 4.751, -4.484], [-7.596, 4.751, -4.484], [-4.557, 4.751, -4.484], [-12.153, 3.757, -4.196], [-9.115, 3.757, -4.196], [-6.076, 3.757, -4.196], [-3.038, 3.757, -4.196], [-12.153, 1.848, -3.866], [-9.115, 1.848, -3.866], [-6.076, 1.848, -3.866], [-3.038, 1.848, -3.866], [-1.519, 6.085, -3.178], [-10.634, 6.085, -3.178], [-7.596, 6.085, -3.178], [-4.557, 6.085, -3.178], [-10.634, 2.013, -2.462], [-7.596, 2.013, -2.462], [-4.557, 2.013, -2.462], [-1.519, 2.013, -2.462], [-10.634, 0.123, -1.775], [-7.596, 0.123, -1.775], [-4.557, 0.123, -1.775], [-1.519, 0.123, -1.775], [-12.153, 4.341, -1.445], [-9.115, 4.341, -1.445], [-6.076, 4.341, -1.445], [-3.038, 4.341, -1.445], [-10.634, 3.348, -1.156], [-7.596, 3.348, -1.156], [-4.557, 3.348, -1.156], [-1.519, 3.348, -1.156], [-12.153, 0.476, -0.616], [-9.115, 0.476, -0.616], [-6.076, 0.476, -0.616], [-3.038, 0.476, -0.616], [-10.634, 2.88, 0.616], [-7.596, 2.88, 0.616], [-4.557, 2.88, 0.616], [-1.519, 2.88, 0.616], [-12.153, 0.008, 1.156], [-9.115, 0.008, 1.156], [-6.076, 0.008, 1.156], [-3.038, 0.008, 1.156], [-12.153, 5.143, 1.445], [-9.115, 5.143, 1.445], [-6.076, 5.143, 1.445], [-3.038, 5.143, 1.445], [-12.153, 3.233, 1.775], [-9.115, 3.233, 1.775], [-6.076, 3.233, 1.775], [-3.038, 3.233, 1.775], [-12.153, 1.343, 2.462], [-9.115, 1.343, 2.462], [-6.076, 1.343, 2.462], [-3.038, 1.343, 2.462], [-10.634, 3.399, 3.178], [-7.596, 3.399, 3.178], [-4.557, 3.399, 3.178], [-1.519, 3.399, 3.178], [-10.634, 1.509, 3.866], [-7.596, 1.509, 3.866], [-4.557, 1.509, 3.866], [-1.519, 1.509, 3.866], [-12.153, 5.727, 4.196], [-9.115, 5.727, 4.196], [-6.076, 5.727, 4.196], [-3.038, 5.727, 4.196], [-10.634, 4.734, 4.484], [-7.596, 4.734, 4.484], [-4.557, 4.734, 4.484], [-1.519, 4.734, 4.484], [-12.16, 1.866, 5.039], [-9.12, 1.89, 5.021], [-6.071, 1.902, 5.014], [-3.031, 1.871, 5.051], [-10.655, 4.247, 6.254], [-7.597, 4.248, 6.252], [-4.53, 4.306, 6.292], [-1.525, 4.301, 6.287], [-6.08, 1.41, 6.767], [-9.111, 1.404, 6.78], [-12.149, 1.386, 6.798], [-3.036, 1.396, 6.82], [-7.593, 0.392, 6.996], [-4.565, 0.404, 7.061], [-10.625, 0.409, 7.105], [-1.516, 0.434, 7.223], [-9.131, 4.63, 7.372], [-6.083, 4.636, 7.387], [-12.15, 4.63, 7.423], [-3.024, 4.646, 7.466], [-6.053, 2.761, 8.06], [-9.137, 2.754, 8.071], [-12.174, 2.714, 8.122], [-3.006, 2.732, 8.153], [-7.604, 4.806, 8.8], [-10.653, 4.764, 8.813], [-1.531, 4.756, 8.902], [-4.521, 4.768, 8.94], [-7.62, 2.927, 9.446], [-4.569, 2.877, 9.47], [-10.623, 2.866, 9.48], [-1.482, 2.844, 9.501], [-7.624, 1.035, 9.559], [-4.496, 0.991, 9.678], [-10.637, 0.967, 9.828], [-6.105, 0.097, 10.02], [-10.59, 6.121, 10.111], [-1.556, 0.958, 10.165], [-13.63, 6.045, 10.273], [-4.668, 6.008, 10.355], [-6.116, 3.172, 10.625], [-9.113, 3.194, 10.665], [-12.112, 3.103, 10.72], [-3.025, 3.096, 10.836], [-2.558, 1.768, 12.294], [-3.233, 4.331, 12.353], [-5.826, 0.528, 12.399], [-6.193, 3.573, 12.435], [-10.029, 5.911, 12.476], [-11.939, 2.491, 12.476], [-9.098, 2.965, 12.494], [-12.913, 5.43, 12.641], [-5.083, 5.777, 12.888], [-10.25, 1.187, 13.951], [-7.32, 1.81, 13.978], [-8.089, 4.774, 14.035], [-4.45, 2.462, 14.054], [-1.638, 3.342, 14.035], [-10.973, 4.177, 14.092], [-2.649, 1.296, 15.364], [-5.458, 0.562, 15.388], [-3.493, 4.469, 15.403], [-6.228, 3.708, 15.456], [-12.819, 5.319, 15.451], [-9.888, 6.048, 15.489], [-12.053, 2.11, 15.479], [-9.15, 2.946, 15.563], [-0.936, 0.218, 16.93], [-1.645, 3.323, 16.988], [-4.492, 2.524, 17.027], [-7.336, 1.765, 16.998], [-10.226, 1.007, 16.983], [-5.222, 5.613, 16.917], [-8.047, 4.863, 17.018], [-10.946, 4.108, 17.042], [-12.78, 5.225, 18.489], [-12.007, 2.172, 18.479], [-2.679, 1.401, 18.483], [-5.504, 0.625, 18.49], [-9.9, 5.996, 18.49], [-3.463, 4.434, 18.494], [-6.274, 3.687, 18.496], [-9.134, 2.937, 18.49], [-0.9, 0.245, 19.969], [-1.639, 3.313, 19.983], [-4.485, 2.517, 19.995], [-7.338, 1.762, 19.966], [-10.208, 1.022, 19.95], [-5.242, 5.606, 20.024], [-8.084, 4.859, 19.985], [-10.945, 4.102, 20.004]]}, "structure_relaxed_in_r2scan": {"lattice_angstrom": [[-1.519, 6.128, 0.0], [-12.153, 0.0, 0.0], [4.162, 2.589, 37.103]], "species": ["Ga", "Ga", "Ga", "Ga", "Ga", "Ga", "Ga", "Ga", "Ir", "Ir", "Ir", "Ir", "Ir", "Ir", "Ir", "Ir", "Ga", "Ga", "Ga", "Ga", "Ga", "Ga", "Ga", "Ga", "O", "O", "O", "O", "Ga", "Ga", "Ga", "Ga", "O", "O", "O", "O", "Ga", "Ga", "Ga", "Ga", "O", "O", "O", "O", "O", "O", "O", "O", "Ga", "Ga", "Ga", "Ga", "O", "O", "O", "O", "Ga", "Ga", "Ga", "Ga", "O", "O", "O", "O", "O", "O", "O", "O", "Ga", "Ga", "Ga", "Ga", "O", "O", "O", "O", "Ga", "Ga", "Ga", "Ga", "O", "O", "O", "O", "O", "O", "O", "O", "Ga", "Ga", "Ga", "Ga", "O", "O", "O", "O", "Ga", "Ga", "Ga", "Ga", "O", "O", "O", "O", "O", "O", "O", "O", "Ga", "Ga", "Ga", "Ga", "O", "O", "O", "O", "Ga", "Ga", "Ga", "Ga", "O", "O", "O", "O", "O", "O", "O", "O", "Ga", "Ga", "Ga", "Ga", "O", "O", "O", "O", "Ga", "Ga", "Ga", "Ga", "O", "O", "O", "O", "O", "O", "O", "O", "Ga", "Ga", "Ga", "Ga", "O", "O", "O", "O", "Ga", "Ga", "Ga", "Ga", "O", "O", "O", "O", "O", "O", "O", "O", "Ga", "Ga", "Ga", "Ga", "O", "O", "O", "Ga", "Ga", "O", "Ga", "Ga", "O", "O", "O", "O", "Ga", "Ga", "Ga", "Ga", "Ga", "Ga", "Ga", "Ga", "Ir", "Ir", "Ir", "Ir", "Ir", "Ir", "Ir", "Ga", "Ga", "Ga", "Ga", "Ga", "Ga", "Ga", "Ga", "Ir", "Ir", "Ir", "Ir", "Ir", "Ir", "Ir", "Ir", "Ga", "Ga", "Ga", "Ga", "Ga", "Ga", "Ga", "Ga", "Ir", "Ir", "Ir", "Ir", "Ir", "Ir", "Ir", "Ir"], "cartesian_positions_angstrom": [[-1.154, 0.378, -15.616], [-10.49, 1.092, -15.647], [-7.622, 1.911, -15.614], [-5.523, 5.811, -15.648], [-4.744, 2.713, -15.625], [-8.403, 4.976, -15.579], [-1.928, 3.412, -15.568], [-11.252, 4.124, -15.597], [-13.042, 5.266, -14.116], [-6.517, 3.945, -14.266], [-3.738, 4.698, -14.136], [-10.273, 6.044, -14.194], [-5.815, 0.874, -14.161], [-2.979, 1.577, -14.043], [-12.234, 2.148, -14.024], [-9.435, 2.96, -14.212], [-1.884, 3.5, -12.568], [-4.798, 2.879, -12.606], [-1.256, 0.348, -12.573], [-11.072, 4.107, -12.552], [-10.482, 0.906, -12.56], [-5.721, 5.879, -12.59], [-7.961, 3.581, -12.361], [-7.349, 0.484, -12.342], [-7.546, 0.142, -10.606], [-10.574, 0.315, -10.782], [-4.476, -0.032, -10.752], [-1.432, 0.125, -10.752], [-7.629, 3.308, -10.026], [-10.716, 3.422, -10.199], [-4.574, 3.226, -10.19], [-1.589, 3.307, -10.177], [-9.204, 2.375, -9.755], [-6.115, 2.28, -9.704], [-12.189, 2.356, -9.791], [-3.059, 2.251, -9.708], [-6.018, 0.404, -9.438], [-2.982, 0.361, -9.551], [-9.138, 0.485, -9.45], [-12.118, 0.464, -9.53], [-10.649, 4.72, -8.818], [-4.522, 4.621, -8.868], [-1.495, 4.684, -8.864], [-7.591, 4.675, -8.766], [-4.542, 0.563, -8.106], [-7.612, 0.606, -8.066], [-10.65, 0.606, -8.1], [-1.507, 0.566, -8.121], [-9.129, 4.858, -7.387], [-12.164, 4.83, -7.43], [-6.058, 4.824, -7.396], [-3.022, 4.817, -7.444], [-9.113, 2.948, -7.06], [-6.064, 2.927, -7.052], [-12.159, 2.929, -7.074], [-3.025, 2.922, -7.06], [-1.513, 1.908, -6.816], [-4.542, 1.923, -6.809], [-7.594, 1.949, -6.778], [-10.635, 1.95, -6.8], [-1.52, 5.194, -6.266], [-10.651, 5.205, -6.253], [-7.589, 5.212, -6.248], [-4.542, 5.195, -6.268], [-10.632, 1.488, -5.022], [-7.596, 1.481, -5.01], [-4.556, 1.479, -5.024], [-1.517, 1.48, -5.024], [-1.519, 4.751, -4.484], [-10.634, 4.751, -4.484], [-7.596, 4.751, -4.484], [-4.557, 4.751, -4.484], [-12.153, 3.757, -4.196], [-9.115, 3.757, -4.196], [-6.076, 3.757, -4.196], [-3.038, 3.757, -4.196], [-12.153, 1.848, -3.866], [-9.115, 1.848, -3.866], [-6.076, 1.848, -3.866], [-3.038, 1.848, -3.866], [-1.519, 6.085, -3.178], [-10.634, 6.085, -3.178], [-7.596, 6.085, -3.178], [-4.557, 6.085, -3.178], [-10.634, 2.013, -2.462], [-7.596, 2.013, -2.462], [-4.557, 2.013, -2.462], [-1.519, 2.013, -2.462], [-10.634, 0.123, -1.775], [-7.596, 0.123, -1.775], [-4.557, 0.123, -1.775], [-1.519, 0.123, -1.775], [-12.153, 4.341, -1.445], [-9.115, 4.341, -1.445], [-6.076, 4.341, -1.445], [-3.038, 4.341, -1.445], [-10.634, 3.348, -1.156], [-7.596, 3.348, -1.156], [-4.557, 3.348, -1.156], [-1.519, 3.348, -1.156], [-12.153, 0.476, -0.616], [-9.115, 0.476, -0.616], [-6.076, 0.476, -0.616], [-3.038, 0.476, -0.616], [-10.634, 2.88, 0.616], [-7.596, 2.88, 0.616], [-4.557, 2.88, 0.616], [-1.519, 2.88, 0.616], [-12.153, 0.008, 1.156], [-9.115, 0.008, 1.156], [-6.076, 0.008, 1.156], [-3.038, 0.008, 1.156], [-12.153, 5.143, 1.445], [-9.115, 5.143, 1.445], [-6.076, 5.143, 1.445], [-3.038, 5.143, 1.445], [-12.153, 3.233, 1.775], [-9.115, 3.233, 1.775], [-6.076, 3.233, 1.775], [-3.038, 3.233, 1.775], [-12.153, 1.343, 2.462], [-9.115, 1.343, 2.462], [-6.076, 1.343, 2.462], [-3.038, 1.343, 2.462], [-10.634, 3.399, 3.178], [-7.596, 3.399, 3.178], [-4.557, 3.399, 3.178], [-1.519, 3.399, 3.178], [-10.634, 1.509, 3.866], [-7.596, 1.509, 3.866], [-4.557, 1.509, 3.866], [-1.519, 1.509, 3.866], [-12.153, 5.727, 4.196], [-9.115, 5.727, 4.196], [-6.076, 5.727, 4.196], [-3.038, 5.727, 4.196], [-10.634, 4.734, 4.484], [-7.596, 4.734, 4.484], [-4.557, 4.734, 4.484], [-1.519, 4.734, 4.484], [-12.16, 1.849, 5.033], [-9.12, 1.87, 5.015], [-6.069, 1.884, 5.008], [-3.032, 1.853, 5.044], [-10.656, 4.243, 6.246], [-7.592, 4.24, 6.241], [-4.526, 4.304, 6.285], [-1.522, 4.295, 6.278], [-6.078, 1.394, 6.769], [-9.11, 1.385, 6.782], [-12.146, 1.371, 6.8], [-3.035, 1.383, 6.823], [-7.591, 0.373, 6.965], [-4.562, 0.388, 7.044], [-10.625, 0.389, 7.079], [-1.514, 0.414, 7.19], [-9.129, 4.615, 7.375], [-6.078, 4.62, 7.392], [-12.15, 4.614, 7.434], [-3.018, 4.63, 7.474], [-6.038, 2.75, 8.05], [-9.134, 2.745, 8.058], [-12.169, 2.699, 8.115], [-2.996, 2.723, 8.143], [-7.597, 4.794, 8.779], [-10.644, 4.755, 8.807], [-1.514, 4.738, 8.89], [-4.516, 4.756, 8.938], [-7.616, 2.915, 9.437], [-4.556, 2.868, 9.476], [-10.623, 2.854, 9.479], [-1.478, 2.816, 9.509], [-7.613, 1.03, 9.507], [-4.473, 0.989, 9.664], [-10.62, 0.953, 9.787], [-6.093, 0.098, 10.004], [-10.565, 6.127, 10.115], [-1.534, 0.924, 10.104], [-13.606, 6.039, 10.267], [-4.648, 6.023, 10.351], [-6.114, 3.155, 10.621], [-9.11, 3.171, 10.659], [-12.115, 3.067, 10.718], [-3.02, 3.078, 10.839], [-2.639, 1.753, 12.372], [-3.231, 4.339, 12.336], [-5.884, 0.455, 12.348], [-6.236, 3.503, 12.426], [-10.078, 5.941, 12.466], [-11.988, 2.468, 12.488], [-9.137, 2.971, 12.488], [-12.947, 5.445, 12.626], [-5.136, 5.712, 12.884], [-10.272, 1.18, 13.922], [-7.343, 1.753, 13.942], [-8.072, 4.755, 13.984], [-4.485, 2.524, 14.062], [-1.672, 3.366, 14.052], [-10.988, 4.181, 14.054], [-2.659, 1.38, 15.418], [-5.457, 0.574, 15.339], [-3.506, 4.554, 15.378], [-6.267, 3.725, 15.447], [-12.857, 5.356, 15.407], [-9.909, 6.044, 15.456], [-12.078, 2.115, 15.435], [-9.173, 2.966, 15.508], [-0.932, 0.264, 16.928], [-1.641, 3.364, 16.99], [-4.507, 2.583, 17.01], [-7.364, 1.8, 16.947], [-10.23, 1.045, 16.942], [-5.234, 5.668, 16.885], [-8.061, 4.909, 16.981], [-10.942, 4.142, 17.006], [-12.777, 5.261, 18.46], [-12.012, 2.206, 18.455], [-2.692, 1.445, 18.464], [-5.537, 0.667, 18.454], [-9.914, 6.027, 18.458], [-3.465, 4.477, 18.461], [-6.304, 3.714, 18.467], [-9.152, 2.963, 18.458], [-0.911, 0.284, 19.903], [-1.66, 3.359, 19.963], [-4.495, 2.539, 19.96], [-7.353, 1.786, 19.939], [-10.202, 1.044, 19.917], [-5.268, 5.615, 19.91], [-8.118, 4.871, 19.969], [-10.955, 4.128, 19.984]]}}], "notes_on_the_results": {"notes": ["the search could add or remove atoms at the chemical potentials given, as if from a reservoir, and the interface energy includes what that gained; had the two crystals been their only source, with pure elements left over, the same cells would give 1.24 J/m², or less if those elements reacted in turn", "the valence edge is the highest level on the k-mesh, without spin–orbit coupling, so the gap and the hole barrier may be a little over this method's converged values"]}, "run_times": ["structure search with the learned potential PET-MAD, 4 runs (173 to 235 atoms): 816 to 1,129 s each on 16 vCPUs (AMD EPYC).", "r²SCAN relaxation, 2 runs (231 to 232 atoms): 751 to 829 s each on 16 vCPUs (Intel Xeon).", "r²SCAN single point (232 atoms): 1,409 s on 16 vCPUs (Intel Xeon).", "r²SCAN single point (231 atoms): 257 s on 16 vCPUs (Intel Xeon)."]}